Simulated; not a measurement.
{"formula": "CaBiPuO6", "space_group": "P-31c", "property": "magnetic ordering temperature, exchange couplings and magnons", "method": {"name": "r²SCAN+U (U = 1 eV on Pu) fit to collinear orders' energies, with a classical Monte Carlo", "program": "The DFT code and UppASD 6.0.2", "known_error": "Our tests had too few crystals with such spins to give its error."}, "notes": ["These values belong to the calculated collinear order, which may well not be the real one, and another order would have others.", "The couplings are from the energies of collinear orders, with the relaxed crystal held. 11 runs were made, in cells of up to 36 atoms. The k-meshes have 16 to 48 points.", "The Curie–Weiss temperature is much rougher than an ordering temperature, and can have the wrong sign where couplings compete.", "With the same couplings, quantum spins S would have mean-field and Curie–Weiss temperatures (S + 1)/S times as large as these classical ones.", "With a U the couplings and magnons may still be too strong. Classical spins order too low, which can hide that in the temperature.", "The remaining notes are on the crystal's structure and ground state.", "With spin–orbit coupling a gap in r²SCAN+U is usually too narrow, so it needn't be nearer the real one than the gap without.", "r²SCAN+U can choose the wrong magnetic order, or give one to a crystal that really has none."], "caution": "Some of these results are doubtful; see the notes after them.", "structure": {"cell": {"a": 5.814, "c": 9.354}, "sites": [["Ca", "2b", 0, 0, 0], ["Bi", "2c", "1/3", "2/3", 0.25], ["Pu", "2d", "2/3", "1/3", 0.25], ["O", "12i", 0.0427, 0.3761, 0.6336]], "relaxed_in": "r²SCAN+U (U = 1 eV on Pu)", "starting_structure": "a calculated one from the Alexandria database"}, "values": {"neel_temperature_K": null}, "ground_state": {"method": "r²SCAN+U", "program": "dft", "energy_above_hull_meV_per_atom": 147, "magnetic_order": "antiferromagnetic", "kind_of_order_is_decided_in_this_method": false}, "notes_on_the_results": {"notes": ["Because of the f moments of Pu, none of the figures below is given as a value.", "They are fitted to E = −Σ J e·e over pairs of unit vectors, so a positive J favours parallel spins. There are 4 couplings, out to 9.4 Å, which take in those of longer bonds. Of the couplings, 1 is too small to tell from none, and taken as none. The fit misses the energies by 0.00 meV per spin, where those energies span 0.46 meV per spin. The spins are Pu 1.0 μB, as their shares of the net moment when all are parallel. Spin–orbit coupling is left out, and the functional describes the f moments of Pu badly, so what follows may be far from the truth.", "The chief couplings in meV, each with the first atom's number of such neighbours and how their spins lie: Pu–Pu +0.05 (6 at 5.76 Å, 33% opposed), −0.07 (6 at 5.81 Å, 67% opposed), −0.03 (6 at 8.18 Å, opposed).", "All of one atom's couplings add up to: Pu +0.40 meV. In such a sum each counts as positive where it favours this order. In the model, parallel spins lie 0.34 meV per spin above this order, with the structure held.", "In the model this order is stable against every small turn, so no spiral, canting or other order lies lower.", "In a classical Monte Carlo (UppASD) it orders at 0.97 K, against 1.6 K in mean field. Couplings that oppose this order cancel 36% of those that favour it. The Monte Carlo's figure is sensitive to errors in that share. The Curie–Weiss temperature is −1.0 K for these classical spins.", "Magnons, by UppASD's linear spin-wave theory without anisotropy: their band is 1.5 meV wide, and long waves travel at 0.51 km/s in the fastest direction and 0.32 in the slowest.", "The remaining notes are on the crystal's structure and ground state.", "The ground state's moments on plutonium are the spins alone, without the orbital moments that spin–orbit coupling brings. The real moments on plutonium, and their order, may be quite different, or they may vanish.", "The magnetic order is undecided, since the lowest states are too close to rank with confidence.", "The ground state's band edges weren't searched for again with spin–orbit coupling, so its gap with that may be too wide."]}, "run_times": {"this_property": ["r²SCAN+U single point, 9 runs (36 atoms, spin-polarised): from 18 s to 1.7 min (both of those: 16 k-points) on 16 vCPUs, summing to 9.2 min.", "r²SCAN+U single point, 2 runs (18 atoms, 48 k-points, spin-polarised): 87 s to 1.9 min each on 4 vCPUs (Intel Xeon).", "UppASD, classical Heisenberg Monte Carlo temperature scan with the model's ground state and spin waves (4 spins and 36 couplings per cell, supercells of some thousands of spins): 16 s on 16 vCPUs (AMD EPYC).", "Together these used 2.8 vCPU-hours."]}}